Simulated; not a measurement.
{"formula": "Na4Cr3UO14", "space_group": "P-1", "property": "effective masses", "method": {"name": "r²SCAN without spin–orbit coupling or phonons, as the bare bands' conductivity masses, averaged over each edge's carriers at 300 K", "program": "The DFT code and BoltzTraP2 26.3.1"}, "notes": ["A carrier's mass is the harmonic mean over directions.", "The distance to the next band is the least at one k-point, among the states within 0.1 eV of the edge.", "A density-of-states mass gives the effective density of states at 300 K, and can lie under the conductivity mass where a band isn't parabolic.", "Values are capped at 50 mₑ. A heavier mass is only rough, and the interpolation's noise can make it far too light.", "In reality an actinide's 5f bands are much changed by spin–orbit coupling and by correlation, which are left out, so the figures for any edge that is made of them are only a rough guide.", "Coordinates of k are in the reciprocal axes of the conventional cell.", "The remaining notes are on the crystal's structure and ground state.", "Where empty 5f levels set the gap, that in r²SCAN can be far narrower than a hybrid functional's, and we haven't tested it against measurement.", "With spin–orbit coupling a gap in r²SCAN is usually too narrow, so it needn't be nearer the real one than the gap without."], "caution": "Some of these results are doubtful; see the notes after them.", "structure": {"cell": {"a": 7.122, "b": 8.449, "c": 11.494, "alpha": 80.51, "beta": 79.11, "gamma": 69.58}, "sites": [["Na", "2i", 0.0433, 0.4102, 0.1754], ["Na", "2i", 0.2206, 0.9632, 0.7147], ["Na", "2i", 0.2686, 0.7187, 0.0146], ["Na", "2i", 0.3459, 0.3496, 0.5426], ["Cr", "2i", 0.0214, 0.7631, 0.544], ["Cr", "2i", 0.2519, 0.1621, 0.9762], ["Cr", "2i", 0.4788, 0.5812, 0.7606], ["U", "2i", 0.3178, 0.8817, 0.2658], ["O", "2i", 0.0473, 0.5748, 0.6124], ["O", "2i", 0.0502, 0.0973, 0.3545], ["O", "2i", 0.063, 0.3312, 0.9491], ["O", "2i", 0.1274, 0.8306, 0.2114], ["O", "2i", 0.1444, 0.1851, 0.545], ["O", "2i", 0.2293, 0.0043, 0.925], ["O", "2i", 0.2421, 0.7659, 0.466], ["O", "2i", 0.247, 0.6732, 0.8224], ["O", "2i", 0.2509, 0.1267, 0.1234], ["O", "2i", 0.369, 0.4639, 0.1403], ["O", "2i", 0.4638, 0.2865, 0.3467], ["O", "2i", 0.4688, 0.194, 0.9119], ["O", "2i", 0.4851, 0.0774, 0.6792], ["O", "2i", 0.507, 0.5951, 0.2962]], "relaxed_in": "r²SCAN", "starting_structure": "a measured one from the Crystallography Open Database"}, "values": {"electron_mass_mₑ": "over 50", "electron_masses_by_direction_mₑ": {"along [10−1]": 21, "at 17° from the normal to the ac plane": "over 50", "at 21° from [111]": "over 50"}, "electron_density_of_states_mass_mₑ": 21, "effective_density_of_conduction_states_at_300_K_per_cm3": 2.4e+21, "conduction_bottom_at": "Γ", "distance_to_the_next_conduction_band_eV": 0.0, "hole_mass_mₑ": 11, "hole_masses_by_direction_mₑ": {"along [10−1]": 4.1, "at 16° from [1−10]": "over 50", "at 19° from [111]": "over 50"}, "hole_density_of_states_mass_mₑ": 12, "effective_density_of_valence_states_at_300_K_per_cm3": 1.1e+21, "valence_top_at": "zone-boundary point k = (0, 0.5, 0)", "distance_to_the_next_valence_band_eV": 0.0}, "ground_state": {"method": "r²SCAN", "program": "dft", "energy_above_hull_meV_per_atom": 0, "magnetic_order": "none"}, "notes_on_the_results": {"notes": ["The conduction band comes within 0.02 eV of its bottom at a point near k = (0.1, −0.19, 0.11) too.", "Electrons, whose edge lies at Γ: 20.9 mₑ along [10−1], 460 at 17° from the normal to the ac plane and 2100 at 21° from [111], with a harmonic mean of 59. Their band comes within 0.02 eV of that edge at a point near k = (0.1, −0.19, 0.11), where the gap counts as direct. Their density-of-states mass, with all bands and valleys, is 20.8 mₑ. At the edge's own wavevector, the next band lies 0.08 eV higher. Among the states within 0.1 eV of the edge, that vertical distance falls to zero.", "The valence band comes within 0.02 eV of its top at a point near k = (0.1, −0.19, 0.11) too.", "Holes, whose edge lies at the zone-boundary point k = (0, 0.5, 0): 4.06 mₑ along [10−1], 110 at 16° from [1−10] and 150 at 19° from [111], with a harmonic mean of 11.4. Their band comes within 0.02 eV of that edge at a point near k = (0.1, −0.19, 0.11), where the gap counts as direct. Their density-of-states mass, with all bands and valleys, is 12.2 mₑ. At the edge's own wavevector, the next band lies 0.11 eV lower. Among the states within 0.1 eV of the edge, that vertical distance falls to zero.", "HSE06 puts a band edge in another valley, so the masses may differ from these.", "A check of the slopes at some points suggests that the interpolation makes the electrons about 8% too heavy.", "The remaining notes are on the crystal's structure and ground state.", "The ground state's band edges weren't searched for again with spin–orbit coupling, so its gap with that may be too wide."], "on_the_method": {"known_error": "We have no test on bands as narrow as its electrons' and holes', whose masses depend strongly on the functional, and whose real carriers often hop as small polarons."}}, "run_times": {"this_property": ["r²SCAN single point with band energies, 6 runs (44 atoms, 18 k-points): from 15 s (bands at 1 k-point) to 95 s (bands at 320 k-points) on 16 vCPUs, summing to 5.8 min.", "BoltzTraP2, band interpolation and Boltzmann transport (44 atoms, 21 bands, 392 irreducible k-points): 6 s on 4 vCPUs (AMD EPYC).", "Together these used 93 vCPU-minutes."]}}